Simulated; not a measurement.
{"formula": "CoPt4", "space_group": "R-3m", "property": "magnetocrystalline anisotropy and orbital moments", "method": {"name": "r²SCAN with spin–orbit coupling, in the projected form, by second variation, summed by tetrahedra", "program": "dft", "known_error": "On 20 ferromagnetic metals in our tests, given their measured structures and orders, it had the measured easy direction for 16 and the anisotropy constant within a factor of two for 10, but another order can reverse its sign. r²SCAN has no unique form for spins that can tilt. On 60 random magnets with small cells, in the DFT code but with smearing, older PAW data and coarser k-meshes, the spin–orbit part in its multicollinear form, which we trust less, differed from the projected form's by a median of 21%, and had the other sign for 6. In the projected form, second variation came within 10% of self-consistent runs for 56 of the 58 of those that had both."}, "notes": ["These values belong to the calculated collinear order, which may well not be the real one, and another order would have others.", "With so heavy an element, second variation can be a third off a self-consistent result.", "The anisotropy is for 0 K, and includes the dipolar energy. We haven't tested the orbital moments against measurements.", "An element's sites are numbered as they come in the structure.", "The remaining notes are on the crystal's structure and ground state.", "r²SCAN puts the magnetic metals Cr, Fe and Co too low in energy beside many of their compounds, so one that has been made can seem unstable, most of all where that element is among its competing phases.", "r²SCAN can give a metal moments that are too large, or that the real one lacks, and can choose the wrong order."], "caution": "The crystal's structure or ground state is in some doubt; see the notes after the results.", "structure": {"cell": {"a": 2.734, "c": 33.827}, "sites": [["Co", "3a", 0, 0, 0], ["Pt", "6c", 0, 0, 0.2015], ["Pt", "6c", 0, 0, 0.3945]], "relaxed_in": "r²SCAN", "starting_structure": "a calculated one from the Alexandria database"}, "values": {"anisotropy_constant_MJ_per_m3": 5.06, "anisotropy_energy_meV_per_magnetic_atom": 2.3, "easy_axis": "c", "direction_is_clear_of_the_k_point_error": true, "orbital_moments_μB": {"spins along c": {"Co": 0.111, "Pt1": 0.019, "Pt2": 0.057}, "spins along a": {"Co": 0.044, "Pt1": 0.002, "Pt2": 0.078}}}, "ground_state": {"method": "r²SCAN", "program": "dft", "energy_above_hull_meV_per_atom": 54, "magnetic_order": "antiferromagnetic", "kind_of_order_is_decided_in_this_method": false}, "notes_on_the_results": {"notes": ["In the calculated order, spins are parallel out to 10.94 Å, and opposed in all of the Co–Co pairs at 11.39 Å and in all at 11.71 Å. The real crystal's pattern can be another.", "Spin–orbit coupling is added to the collinear state by second variation. In r²SCAN the spin moments within atomic spheres are Co ±2.20, Pt1 ±0.06, Pt2 ±0.32 μB. The magnetic atoms are taken to be those of Co.", "The easy axis is c. Spins at right angles to it, along a, cost 2.30 meV per magnetic atom more, so K = 5.06 MJ/m³, to within about 0.09 from the k-points and how they are summed.", "In meV per magnetic atom, the energy along a less that along c is made of +2.32 from spin–orbit coupling in second variation with smearing, +0.09 from removing the smearing and −0.10 from the dipolar fields between the atoms (without a sample's shape). Half the change in each element's spin–orbit energy is Co +0.08, Pt +1.98. That splits what two elements cause together equally between them, and would add up to the first part if second order were exact.", "Orbital moments are means over a site's atoms, projected on orthogonalised (Löwdin) atomic orbitals, in second variation, and positive where parallel to the atom's spin.", "The dipolar part is summed over the spin density of the run without spin–orbit coupling. It leaves out each atom's field on itself, taking an atom to be all the points that lie nearest to it.", "In its projected form, r²SCAN sees the spin density only along the direction that is being tested, so a tilt of the spins away from that direction has no exchange field.", "The finest k-mesh has 9,747 points. The directions' energies are summed on it by tetrahedra, which have no smearing but converge more slowly with the k-mesh. The density, the spin and orbital moments and the elements' shares have a Gaussian smearing of 0.1 eV. The PAW data and the cutoff, of 627 eV, are the defaults of the DFT code.", "The remaining notes are on the crystal's structure and ground state.", "Another structure of this formula, one from Alexandria in space group I4/mmm, lies 21 meV per atom below the crystal.", "The magnetic order is undecided, since the lowest states are too close to rank with confidence."]}, "run_times": {"this_property": ["r²SCAN single point (10 atoms, 361 k-points, spin-polarised): 28 s on 4 vCPUs (Intel Xeon).", "NumPy and SciPy, dipolar sum over the spin density: 5 s on 4 vCPUs (Intel Xeon).", "r²SCAN single point with force-theorem magnetic anisotropy, continued from the converged state, 3 runs (10 atoms, 361 k-points, spin-polarised): from 1.7 min to 15 min (9,747-point k-mesh for the non-self-consistent bands) on 4 vCPUs (Intel Xeon), summing to 22 min.", "Together these used 91 vCPU-minutes."]}}